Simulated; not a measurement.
{"formula": "SmCrO3", "space_group": "Pnma", "property": "cell", "units": {"volume": "Å³ per atom", "a": "Å", "b": "Å", "c": "Å"}, "notes": ["A calculated cell leaves out zero-point and thermal expansion, unless its method names them.", "The starting structure is a calculated one from the Materials Project, with 20 atoms in the primitive cell.", "Our PAW files hold the 4f electrons of Sm in the core, as those of a trivalent ion, so its 4f moments and levels are left out unless a method treats that shell by name.", "The ground states with a U are in r²SCAN+U (U = 1 eV on Cr) and PBE+U (U = 2.8 eV on Cr).", "Each ground state has the lowest of a few collinear magnetic orders, which needn't be the real crystal's.", "A method without structure_from relaxed the crystal itself. Its time sums all of its runs on this crystal, with any search of magnetic orders. A method with structure_from starts from that ground state, whose runs its time leaves out, and so does one with relaxed_again_from, which then relaxes the crystal by its own method. Runs on elements and free atoms, which many crystals share, are mostly left out too. Machines differ, so like runs' times can differ severalfold. K-points are counted before symmetry."], "calculated": {"the local density approximation": [{"method": "LDA", "program": "our DFT code", "values": {"volume": 10.66, "a": 5.436, "b": 7.495, "c": 5.235}, "magnetic_order": "antiferromagnetic", "vCPU_hours": 3.0, "longest_run": "Our DFT code, LDA relaxation (40 atoms, 24 k-points, spin-polarised, 6 steps): 3.8 min on 16 vCPUs (Intel Xeon)"}], "GGAs": [{"method": "AM05", "program": "VASP 6.6.1", "values": {"volume": 11.04, "a": 5.505, "b": 7.579, "c": 5.29}, "magnetic_order": "antiferromagnetic"}, {"method": "BLYP", "program": "our DFT code", "values": {"volume": 11.9, "a": 5.651, "b": 7.763, "c": 5.424}, "magnetic_order": "antiferromagnetic", "vCPU_hours": 1.1, "longest_run": "Our DFT code, BLYP relaxation (20 atoms, 36 k-points, spin-polarised, 7 steps): 2.1 min on 4 vCPUs (Intel Xeon)"}, {"method": "PBE", "program": "our DFT code", "values": {"volume": 11.48, "a": 5.577, "b": 7.677, "c": 5.362}, "magnetic_order": "antiferromagnetic", "vCPU_hours": 1.8, "longest_run": "Our DFT code, PBE relaxation (40 atoms, 24 k-points, spin-polarised, 6 steps): 2.9 min on 16 vCPUs (Intel Xeon)"}, {"method": "PBEsol", "program": "our DFT code", "values": {"volume": 11.02, "a": 5.498, "b": 7.575, "c": 5.29}, "magnetic_order": "antiferromagnetic", "vCPU_hours": 2.0, "longest_run": "Our DFT code, PBEsol single point (40 atoms, 36 k-points, spin-polarised, light settings): 65 s on 4 vCPUs (Intel Xeon)"}, {"method": "revPBE", "program": "our DFT code", "values": {"volume": 11.72, "a": 5.618, "b": 7.73, "c": 5.397}, "magnetic_order": "antiferromagnetic", "vCPU_hours": 1.4, "longest_run": "Our DFT code, revPBE relaxation (20 atoms, 36 k-points, spin-polarised, 7 steps): 2.1 min on 4 vCPUs (Intel Xeon)"}, {"method": "RPBE", "program": "our DFT code", "values": {"volume": 11.81, "a": 5.633, "b": 7.751, "c": 5.411}, "magnetic_order": "antiferromagnetic", "vCPU_hours": 1.3, "longest_run": "Our DFT code, RPBE relaxation (20 atoms, 36 k-points, spin-polarised, 7 steps): 2.1 min on 4 vCPUs (Intel Xeon)"}], "GGAs with dispersion forces": [{"method": "BEEF-vdW", "program": "VASP 6.6.1", "values": {"volume": 11.67, "a": 5.605, "b": 7.717, "c": 5.394}, "magnetic_order": "antiferromagnetic"}, {"method": "optB86b-vdW", "program": "VASP 6.6.1", "values": {"volume": 11.24, "a": 5.531, "b": 7.626, "c": 5.329}, "magnetic_order": "antiferromagnetic"}, {"method": "optB88-vdW", "program": "VASP 6.6.1", "values": {"volume": 11.39, "a": 5.558, "b": 7.656, "c": 5.352}, "magnetic_order": "antiferromagnetic"}, {"method": "PBE+D3", "program": "our DFT code", "values": {"volume": 11.26, "a": 5.538, "b": 7.631, "c": 5.33}, "magnetic_order": "antiferromagnetic", "vCPU_hours": 1.7, "longest_run": "Our DFT code, PBE+D3 relaxation (20 atoms, 36 k-points, spin-polarised, 6 steps): 93 s on 4 vCPUs (Intel Xeon)"}, {"method": "rev-vdW-DF2", "program": "VASP 6.6.1", "values": {"volume": 11.26, "a": 5.537, "b": 7.629, "c": 5.331}, "magnetic_order": "antiferromagnetic"}, {"method": "revPBE+D3", "program": "our DFT code", "values": {"volume": 11.29, "a": 5.542, "b": 7.639, "c": 5.335}, "magnetic_order": "antiferromagnetic", "vCPU_hours": 1.5, "longest_run": "Our DFT code, revPBE+D3 relaxation (20 atoms, 36 k-points, spin-polarised, 6 steps): 99 s on 4 vCPUs (Intel Xeon)"}, {"method": "rVV10", "program": "VASP 6.6.1", "values": {"volume": 11.66, "a": 5.603, "b": 7.714, "c": 5.395}, "magnetic_order": "antiferromagnetic"}, {"method": "vdW-DF-cx", "program": "VASP 6.6.1", "values": {"volume": 11.11, "a": 5.509, "b": 7.599, "c": 5.31}, "magnetic_order": "antiferromagnetic"}, {"method": "vdW-DF2", "program": "VASP 6.6.1", "values": {"volume": 12.16, "a": 5.692, "b": 7.817, "c": 5.467}, "magnetic_order": "antiferromagnetic"}, {"method": "vdW-DF3-opt2", "program": "VASP 6.6.1", "values": {"volume": 11.21, "a": 5.528, "b": 7.617, "c": 5.322}, "magnetic_order": "antiferromagnetic"}], "meta-GGAs": [{"method": "LAK", "program": "VASP 6.6.1", "values": {"volume": 11.66, "a": 5.584, "b": 7.726, "c": 5.406}, "magnetic_order": "antiferromagnetic"}, {"method": "MS2", "program": "VASP 6.6.1", "values": {"volume": 11.2, "a": 5.508, "b": 7.628, "c": 5.329}, "magnetic_order": "antiferromagnetic"}, {"method": "revTPSS", "program": "VASP 6.6.1", "values": {"volume": 11.27, "a": 5.531, "b": 7.639, "c": 5.337}, "magnetic_order": "antiferromagnetic"}, {"method": "r²SCAN", "program": "our DFT code", "values": {"volume": 11.28, "a": 5.526, "b": 7.638, "c": 5.343}, "magnetic_order": "antiferromagnetic", "vCPU_hours": 1.3, "longest_run": "Our DFT code, r²SCAN single point (40 atoms, 18 k-points, spin-polarised, light settings): 46 s on 4 vCPUs (AMD EPYC)"}, {"method": "r²SCAN", "program": "VASP 6.6.1", "values": {"volume": 11.3, "a": 5.527, "b": 7.644, "c": 5.35}, "magnetic_order": "antiferromagnetic"}, {"method": "r²SCAN+D3", "program": "our DFT code", "values": {"volume": 11.18, "a": 5.507, "b": 7.617, "c": 5.33}, "magnetic_order": "antiferromagnetic", "vCPU_hours": 1.4, "longest_run": "Our DFT code, r²SCAN+D3 single point (40 atoms, 18 k-points, spin-polarised, light settings): 1.7 min on 4 vCPUs (Intel Xeon)"}, {"method": "r²SCAN+D4", "program": "our DFT code", "values": {"volume": 11.2, "a": 5.511, "b": 7.621, "c": 5.333}, "magnetic_order": "antiferromagnetic", "vCPU_hours": 1.3, "longest_run": "Our DFT code, r²SCAN+D4 single point (40 atoms, 18 k-points, spin-polarised, light settings): 1.9 min on 4 vCPUs (Intel Xeon)"}, {"method": "r²SCAN+rVV10", "program": "our DFT code", "values": {"volume": 11.17, "a": 5.505, "b": 7.617, "c": 5.33}, "magnetic_order": "antiferromagnetic", "vCPU_hours": 2.0, "longest_run": "Our DFT code, r²SCAN+rVV10 single point (20 atoms, 200 k-points, spin-polarised): 52 s on 16 vCPUs (Intel Xeon)"}, {"method": "SCAN", "program": "VASP 6.6.1", "values": {"volume": 11.22, "a": 5.504, "b": 7.633, "c": 5.341}, "magnetic_order": "antiferromagnetic"}], "functionals with a Hubbard U": [{"method": "PBE+U", "program": "our DFT code", "values": {"volume": 11.63, "a": 5.598, "b": 7.714, "c": 5.388}, "magnetic_order": "antiferromagnetic", "vCPU_hours": 1.4, "longest_run": "Our DFT code, PBE+U relaxation (20 atoms, 36 k-points, spin-polarised, 6 steps): 2.0 min on 4 vCPUs (Intel Xeon)"}, {"method": "r²SCAN+U", "program": "our DFT code", "values": {"volume": 11.32, "a": 5.534, "b": 7.648, "c": 5.35}, "magnetic_order": "antiferromagnetic", "vCPU_hours": 1.5, "longest_run": "Our DFT code, r²SCAN+U single point (40 atoms, 18 k-points, spin-polarised, light settings): 80 s on 4 vCPUs (Intel Xeon)"}], "hybrid functionals": [{"method": "B3LYP", "program": "our DFT code", "values": {"volume": 11.59, "a": 5.588, "b": 7.701, "c": 5.388}, "magnetic_order": "antiferromagnetic", "vCPU_hours": 10, "longest_run": "Our DFT code, B3LYP relaxation (20 atoms, 24 k-points, spin-polarised, 6 steps): 10 min on 16 vCPUs (AMD EPYC)"}, {"method": "HSE06", "program": "our DFT code", "values": {"volume": 11.24, "a": 5.522, "b": 7.626, "c": 5.336}, "magnetic_order": "antiferromagnetic", "vCPU_hours": 8.4, "longest_run": "Our DFT code, HSE06 relaxation (20 atoms, 24 k-points, spin-polarised, 4 steps): 6.7 min on 16 vCPUs (Intel Xeon)"}, {"method": "HSE06+D3", "program": "our DFT code", "values": {"volume": 10.98, "a": 5.472, "b": 7.57, "c": 5.299}, "magnetic_order": "antiferromagnetic", "vCPU_hours": 10, "longest_run": "Our DFT code, HSE06+D3 relaxation (20 atoms, 24 k-points, spin-polarised, 6 steps): 10 min on 16 vCPUs (Intel Xeon)"}, {"method": "HSEsol", "program": "our DFT code", "values": {"volume": 10.94, "a": 5.47, "b": 7.559, "c": 5.293}, "magnetic_order": "antiferromagnetic", "vCPU_hours": 11, "longest_run": "Our DFT code, HSEsol relaxation (20 atoms, 24 k-points, spin-polarised, 6 steps): 14 min on 16 vCPUs (AMD EPYC)"}, {"method": "PBE0", "program": "our DFT code", "values": {"volume": 11.24, "a": 5.521, "b": 7.627, "c": 5.338}, "magnetic_order": "antiferromagnetic", "vCPU_hours": 11, "longest_run": "Our DFT code, PBE0 relaxation (20 atoms, 24 k-points, spin-polarised, 4 steps): 7.7 min on 16 vCPUs (Intel Xeon)"}, {"method": "r²SCAN0", "program": "our DFT code", "values": {"volume": 11.15, "a": 5.496, "b": 7.611, "c": 5.33}, "magnetic_order": "antiferromagnetic", "vCPU_hours": 9.8, "longest_run": "Our DFT code, r²SCAN0 relaxation (20 atoms, 24 k-points, spin-polarised, 6 steps): 8.9 min on 16 vCPUs (AMD EPYC)"}, {"method": "r²SCANh", "program": "our DFT code", "values": {"volume": 11.23, "a": 5.517, "b": 7.627, "c": 5.338}, "magnetic_order": "antiferromagnetic", "vCPU_hours": 8.6, "longest_run": "Our DFT code, r²SCANh relaxation (20 atoms, 24 k-points, spin-polarised, 4 steps): 7.0 min on 16 vCPUs (AMD EPYC)"}]}, "without_a_value": [{"methods": ["OFR2 in VASP"], "why": "Our set-up doesn't run it."}]}